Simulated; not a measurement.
{"formula": "SrHfO3", "space_group": "Imma", "property": "band gap under pressure", "method": {"name": "r²SCAN, from cells of slightly less and more volume with the shape and atoms relaxed, at 0 K", "program": "dft", "known_error": "In our tests of r²SCAN on nine mostly stiff crystals without moments, the gap's dE/d ln V was on average 1.0 eV from the measured one and its dE/dP 7 meV per GPa, though a soft crystal's error per GPa can be many times that."}, "notes": ["The slopes leave out spin–orbit coupling, which can change them.", "The remaining notes are on the crystal's structure and ground state.", "The gap in r²SCAN is typically 20 to 30% too narrow, by our tests."], "structure": {"cell": {"a": 5.791, "b": 8.135, "c": 5.809}, "sites": [["Sr", "4e", 0, 0.25, 0.4912], ["Hf", "4a", 0, 0, 0], ["O", "4e", 0, 0.25, 0.9233], ["O", "8g", 0.25, 0.0417, 0.25]], "relaxed_in": "r²SCAN", "starting_structure": "a calculated one from the Materials Project"}, "values": {"gap_slope_with_pressure_meV_per_GPa": 16.2, "gap_slope_with_log_volume_eV": -2.7, "least_direct_gap_slope_with_log_volume_eV": -1.04, "hydrostatic_bulk_modulus_GPa": 167}, "ground_state": {"method": "r²SCAN", "program": "dft", "energy_above_hull_meV_per_atom": 0, "band_gap_eV": 4.62, "band_gap_with_spin_orbit_eV": 4.58, "magnetic_order": "none"}, "notes_on_the_results": {"notes": ["With 2% less and more volume (steps of 0.02 in ln V), and the shape and atoms relaxed, the pressure changes by +3.48 and −3.21 GPa, which is a bulk modulus of 167 GPa. Each 1% of volume changes a by 0.36%, b by 0.38% and c by 0.26%.", "The r²SCAN gap changes by +54 meV when squeezed and by −55 meV when stretched, so dE/d ln V is −2.70 eV and dE/dP is 16.2 meV per GPa.", "The least direct gap changes by +20 meV when squeezed and by −22 meV when stretched, so its dE/d ln V is −1.04 eV and its dE/dP is 6.2 meV per GPa."]}, "run_times": {"this_property": ["r²SCAN relaxation in a fixed cell, 6 runs (10 atoms, 300 k-points): from 7 s (1 step) to 15 s (4 steps) on 16 vCPUs (AMD EPYC), summing to 58 s.", "r²SCAN single point with band energies, 3 runs (10 atoms, 4×4×4 k-mesh, bands at 55 k-points): 11 s each on 4 vCPUs (AMD EPYC), summing to 33 s.", "Together these used 18 vCPU-minutes."]}}